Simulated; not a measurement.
{"formula": "Fe5Pd2Pt5", "space_group": "C2/m", "property": "magnetic ground state among collinear orders", "method": {"name": "r²SCAN", "program": "dft", "known_error": "On metals of V to Ni other than oxides and halides in our tests, it told rightly whether a magnet has a net moment or is an antiferromagnet in 82 of 96, made strong magnets' net moments 14% too large on average, and gave moments to 13 of 22 that have no magnetic order. Its competing phases and elements may have used any of our builds. Put on one zero, their energies agreed within 0.13 meV per atom in nine of ten, but about one magnetic run in fifty ended in another state."}, "notes": ["The moments are spins alone, and a site's is that within a sphere whose radius is about 0.4 of its atom's shortest bond.", "A label such as Fe1 counts that element's sites, in the structure's order.", "The values with spin–orbit coupling rest on a further run, with no atom moved and the spins started along c. All the others leave it out.", "Moments that are too large can reverse the polarisation's sign, as they do in iron.", "r²SCAN puts the magnetic metals Cr, Fe and Co too low in energy beside many of their compounds, so one that has been made can seem unstable, most of all where that element is among its competing phases.", "In our tests r²SCAN made most magnetic metals' net moments too large, a few by over half. A weak moment can be several times too large, and even a large one may not be real."], "caution": "Some of these results are doubtful; see the notes after them.", "structure": {"cell": {"a": 13.655, "b": 2.772, "c": 10.663, "beta": 122.55}, "sites": [["Fe", "2a", 0, 0, 0], ["Fe", "4i", 0.1607, 0, 0.4827], ["Fe", "4i", 0.2842, 0, 0.2795], ["Pd", "4i", 0.0711, 0, 0.7607], ["Pt", "2d", 0, 0.5, 0.5], ["Pt", "4i", 0.3245, 0, 0.9668], ["Pt", "4i", 0.3846, 0, 0.7481]], "relaxed_in": "r²SCAN", "starting_structure": "a calculated one from the Alexandria database"}, "values": {"magnetic_order": "ferromagnetic", "kind_of_order_is_decided_in_this_method": true, "net_moment_μB_per_formula_unit": 18.31, "magnetisation_T": 1.25, "site_moments_μB": {"Fe1": 3.39, "Fe2": 3.2, "Fe3": 3.3, "Pd": 0.23, "Pt1": 0.39, "Pt2": 0.38, "Pt3": 0.45}, "spin_polarisation_at_fermi_level_percent": -50, "with_spin_orbit": {"sizes_of_spin_moments_μB": {"Fe": {"from": 3.2, "to": 3.38}, "Pd": 0.22, "Pt": 0.4}, "net_spin_moment_μB_per_formula_unit": 18.23}, "without_it_on_the_same_k_points": {"sizes_of_spin_moments_μB": {"Fe": {"from": 3.21, "to": 3.4}, "Pd": 0.23, "Pt": 0.41}, "net_spin_moment_μB_per_formula_unit": 18.35}, "list_of_orders": [{"order": "parallel spins", "energy_meV_per_magnetic_atom": 0}, {"order": "spins opposed in none of the Fe2–Fe3 pairs at 2.62 Å, none of the Fe2–Fe2 pairs at 2.65 Å, none of the Fe1–Fe3 pairs at 3.40 Å and all of the Fe2–Fe3 pairs at 4.59 Å", "energy_meV_per_magnetic_atom": 30}, {"order": "spins opposed in none of the Fe2–Fe3 pairs at 2.62 Å, none of the Fe2–Fe2 pairs at 2.65 Å, all of the Fe1–Fe3 pairs at 3.40 Å and none of the Fe2–Fe3 pairs at 4.59 Å", "energy_meV_per_magnetic_atom": 68}, {"order": "spins opposed in all of the Fe2–Fe3 pairs at 2.62 Å, all of the Fe2–Fe2 pairs at 2.65 Å, none of the Fe1–Fe3 pairs at 3.40 Å and none of the Fe2–Fe3 pairs at 4.59 Å", "energy_meV_per_magnetic_atom": 180}]}, "ground_state": {"method": "r²SCAN", "program": "dft", "energy_above_hull_meV_per_atom": 66}, "notes_on_the_results": {"notes": ["By their coarse meshes of k-points, the list's energies can be several meV off.", "The polarisation is averaged over about 0.1 eV, and is negative since it favours the minority spin.", "The crystal's relaxation moved far from the starting structure.", "This is the lowest state found from 31 collinear starts. The list's distances and energies, per Fe, are from rougher runs with fewer k-points, on the structure relaxed from parallel spins. With the two compared states relaxed and with the full k-points, the best other state lies 26 meV per Fe higher. The list leaves out further states, from +80 up."]}}